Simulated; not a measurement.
{"formula": "InTaF6", "space_group": "P1", "property": "large polarons", "method": {"name": "r²SCAN, by Fröhlich's model and Feynman's solution of it, from the band masses, the Born charges and the vibrations at Γ", "program": "dft", "known_error": "In our tests on six simple semiconductors and halides, the electrons' coupling lay within 20% of the value that follows from measurements in five (listed by Devreese, arXiv:cond-mat/0004497) and was half of it in CuCl (whose measured phonon we took from memory), and holes, edges of d or f bands and compounds of Pb, Bi or Po weren't tested."}, "notes": ["Spin–orbit coupling is left out. Where an edge is made of the levels of In or Ta, other than s levels, it can change that carrier's mass severalfold, and the other values change with the mass.", "Masses are in electron masses, at the polar phonons' energy from each band edge, and α is the Fröhlich coupling. The model leaves out short-range forces, which can trap a carrier whatever its α.", "Here k is in the reciprocal vectors of the cell that is given.", "The remaining notes are on the crystal's structure and ground state.", "The gap of a halide in r²SCAN is typically 25 to 35% too narrow, by our tests.", "With spin–orbit coupling a gap in r²SCAN is usually too narrow, so it needn't be nearer the real one than the gap without."], "caution": "Some of these results are doubtful; see the notes after them.", "structure": {"cell": {"a": 5.101, "b": 5.101, "c": 5.106, "alpha": 95.93, "beta": 95.88, "gamma": 95.68}, "sites": [["In", "1a", 0, 0, 0], ["Ta", "1a", 0.5097, 0.5145, 0.4759], ["F", "1a", 0.1985, 0.3135, 0.5531], ["F", "1a", 0.3128, 0.6034, 0.1644], ["F", "1a", 0.4264, 0.8262, 0.6745], ["F", "1a", 0.597, 0.2031, 0.2762], ["F", "1a", 0.7113, 0.4345, 0.787], ["F", "1a", 0.8211, 0.7119, 0.3859]], "relaxed_in": "r²SCAN", "starting_structure": "a guess, made by putting other elements into another crystal's structure, and relaxing or resizing it with learned potentials"}, "values": {"electron_frohlich_coupling": null, "electron_polaron_binding_meV": null, "electron_polaron_mass_m_e": null, "hole_frohlich_coupling": null, "hole_polaron_binding_meV": null, "hole_polaron_mass_m_e": null, "mean_longitudinal_polar_phonon_meV": null}, "ground_state": {"method": "r²SCAN", "program": "dft", "energy_above_hull_meV_per_atom": 0, "magnetic_order": "none"}, "notes_on_the_results": {"notes": ["A polar vibration is so soft that the coupling depends on small errors in the forces. The lowest polar one lies at 6 cm⁻¹, and its kinetic energy is 70% In, 17% F and 13% Ta. Adding (2.5 meV)² to the square of each vibration's energy changes the coupling by more than our limit of 8%.", "ε∞ is 2.69 and ε₀ is too large to be sure of, and 1/ε∞ − 1/ε₀, as a mean over directions, is 0.363. The longitudinal polar modes that screen most lie between 9 and 79 meV. One mean stands for them only roughly. Of all this, only ε∞ counts as a value.", "Electrons, at the zone-boundary point k = (0, 0.5, 0): the conductivity mass is 2.5, and α uses ⟨√m⟩² = 2.7. Summed over the polar modes, α is 17.06, and with a mean phonon of 21 meV the length √(ħ/2mω) is 8.2 Å. The polaron is bound by 706 meV, and its mass is 5400. With the band's anisotropy, the coupling is taken to add to the polaron's mass as α = 18.89 would in a round band. By direction and band, the masses run from about 1.4 to 4.9 or more, so one mass stands for them only roughly. The polaron's binding and mass are unsure, since so strongly coupled a carrier may well trap itself and hop, which a large polaron's model doesn't describe. None of these numbers for the electrons counts as a value, since they rest on that soft vibration, and since in r²SCAN another valley at the zone-boundary point k = (0, 0, 0.5), or a flat stretch of the band, lies within 0.05 eV of their edge, and the model leaves that out.", "Holes, at the zone-boundary point k = (0.5, 0.5, −0.5): the conductivity mass is 1.5, and α uses ⟨√m⟩² = 1.5. Summed over the polar modes, α is 12.94, and with a mean phonon of 21 meV the length √(ħ/2mω) is 10.9 Å. The polaron is bound by 432 meV, and its mass is 640. The polaron's binding and mass are unsure, since so strongly coupled a carrier may well trap itself and hop, which a large polaron's model doesn't describe. None of these numbers for the holes counts as a value, since they rest on that soft vibration.", "The lowest vibration at Γ, at 6 cm⁻¹, is too near zero to tell whether the crystal would distort.", "The stiffness against its softest strain is too small, or too uncertain, to tell whether the structure is mechanically stable."]}, "run_times": {"this_property": ["r²SCAN DFPT Γ-point phonons, permittivity and Born charges with their ground state (8 atoms, 90 k-points, further k-points of its own for the field's response): 32 s on 16 vCPUs (Intel Xeon).", "r²SCAN single point with band energies, 2 runs (8 atoms, 90 k-points, bands at 189 k-points): 9 to 10 s each on 16 vCPUs.", "r²SCAN single point with band energies, 2 runs (8 atoms, 90 k-points): 6 s (bands at 15 k-points) and 14 s (bands at 29 k-points) on 4 vCPUs.", "Together these used 15 vCPU-minutes."]}}